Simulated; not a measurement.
{"formula": "BiGeTe3", "space_group": "P-31m", "property": "electronic permittivity and Born charges", "method": {"name": "HSE06 perturbation theory, with the ions held, on the structure from r²SCAN+rVV10", "program": "dft", "known_error": "In our tests of HSE06 on 19 crystals without moments, the electronic permittivity was typically 2% from the measured one, and at worst 35% too low."}, "notes": ["The structure's stability wasn't tested in HSE06.", "The remaining notes are on the crystal's structure and ground state.", "Without spin–orbit coupling, the gap in r²SCAN+rVV10 of a compound of Pb, Bi or Po can be far wider than the real one, as it is in PbTe and Bi₂Te₃.", "With spin–orbit coupling a gap in r²SCAN+rVV10 is usually too narrow, so it needn't be nearer the real one than the gap without."], "caution": "Some of these results are doubtful; see the notes after them.", "structure": {"cell": {"a": 7.359, "c": 7.258}, "sites": [["Bi", "2c", "1/3", "2/3", 0], ["Ge", "2e", 0, 0, 0.1661], ["Te", "6k", 0.3349, 0, 0.277]], "relaxed_in": "r²SCAN+rVV10", "starting_structure": "a calculated one, made by putting other elements into a structure from the Materials Project or the Crystallography Open Database and relaxing it with the learned potential PET-OMat"}, "values": {"electronic_permittivity": null, "refractive_index": null, "principal_refractive_indices": null, "birefringence": null, "reflectance_below_the_gap": null, "electronic_polarisability_Å3_per_formula_unit": null, "electronic_permittivity_tensor": null, "born_charges_e": null}, "ground_state": {"method": "r²SCAN+rVV10", "program": "dft", "energy_above_hull_meV_per_atom": 0, "magnetic_order": "none"}, "notes_on_the_results": {"notes": ["The numbers that follow are only as calculated, and are too unsure to count as results. The response to a field didn't converge with the k-points of our usual mesh, and no finer one was run.", "Electronic permittivity ε∞, with the ions held: 14.71 in the plane of a and b and 10.03 along c, with a mean of 13.15. Well below the gap and above the vibrations, the mean gives a refractive index of 3.626, and the birefringence is 0.668, with the lower index for a field along c.", "Born charges in e, as means over directions: Bi +5.22 (principal values +2.32, +6.66 and +6.66), Ge +1.80 (principal values −0.11, +2.76 and +2.76), Te −2.34 (principal values −3.31, −3.29 and −0.41).", "Where the gap without exact exchange is narrow or closed, as it is here, HSE06's electronic permittivity can be far off.", "Spin–orbit coupling closes the gap in r²SCAN+rVV10, so these values, which leave it out, may be far off."]}, "run_times": {"this_property": ["HSE06 single point (10 atoms, 3×3×3 k-mesh): 33 s on 16 vCPUs (AMD EPYC).", "HSE06 DFPT permittivity and Born charges with their ground state (10 atoms, 3×3×3 k-mesh): 5.8 min on 16 vCPUs (AMD EPYC).", "Together these used 1.7 vCPU-hours."]}}